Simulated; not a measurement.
{"formula": "Na3Zn2AuO6", "space_group": "C2/m", "property": "spin–orbit splittings at the band edges", "method": {"name": "r²SCAN with spin–orbit coupling", "program": "dft", "known_error": "In our tests on 11 semiconductors with no atom heavier than tellurium, r²SCAN's split-off energies were typically 5% under the measured ones (in Carrier and Wei, arXiv:cond-mat/0403409), while its gaps are usually too narrow, and its spin splittings have had only one test against measurement (Sakano et al., arXiv:1205.3005)."}, "notes": ["The bands, and so the gap, were made self-consistent with spin–orbit coupling, with no atom moved.", "The crystal has an inversion, which with time reversal keeps every level twofold, so no band's spins are split.", "Coordinates of k are in the reciprocal axes of the conventional cell.", "The remaining notes are on the crystal's structure and ground state.", "The gap of an oxide of Zn, Cd, In or tetravalent Sn in r²SCAN is often half the real one."], "values": {"r²SCAN_gap_without_the_coupling_eV": 1.96, "r²SCAN_gap_with_the_coupling_eV": 2.01, "valence_top_at": "zone-boundary point k = (0.5, 0.5, −0.5)", "conduction_bottom_at": "near k = (0, 0.84, 0.5)", "valence_spin_splitting_meV": 0, "valence_spin_splitting_coefficient_α_eV_Å": 0, "conduction_spin_splitting_meV": 0, "conduction_spin_splitting_coefficient_α_eV_Å": 0}, "structure": {"cell": {"a": 5.385, "b": 9.296, "c": 5.58, "beta": 108.96}, "sites": [["Na", "2a", 0, 0, 0], ["Na", "4g", 0, 0.3301, 0], ["Zn", "4h", 0, 0.1662, 0.5], ["Au", "2d", 0, 0.5, 0.5], ["O", "4i", 0.2516, 0, 0.705], ["O", "8j", 0.2271, 0.3411, 0.7071]], "relaxed_in": "r²SCAN", "starting_structure": "a guess, made by putting other elements into another crystal's structure, and relaxing or resizing it with learned potentials"}, "ground_state": {"method": "r²SCAN", "program": "dft", "energy_above_hull_meV_per_atom": 0, "magnetic_order": "none"}, "notes_on_the_results": {"notes": ["Without the coupling, neither edge is a threefold level that lies clear of the other bands, so no split-off energy is given."]}, "run_times": {"this_property": ["r²SCAN+SOC single point with band energies (12 atoms, 84 k-points, with a search for the band edges over many further k-points): 12 s on 16 vCPUs (Intel Xeon)."]}}